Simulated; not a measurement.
{"formula": "Ag2ZnGa2", "space_group": "Cmc2_1", "property": "Bader charges", "method": {"name": "r²SCAN, with Bader's analysis of the density", "program": "our DFT code", "known_error": "In our tests on over 100 crystals, our DFT code's and VASP's mean charges of an element differed by 0.01 e in the median, and by about 0.3 e at most, in perchlorates, where our DFT code's match a calculation with all the electrons."}, "notes": ["Sites are numbered by element in the order of the structure's list, and are given only where an element's atoms differ by 0.05 e or more.", "A Bader charge is not an oxidation state: in a salt it's usually smaller, and in an alloy it also counts how the atoms share the space.", "Our own script averages the atoms' charges, and gives any maximum of the density on a bond between two like atoms of a non-metal or metalloid to those atoms.", "Electrons between the atoms, as in an electride, count as an atom's unless the density has a maximum there."], "caution": "The crystal's structure or ground state is in some doubt; see the notes after the results.", "structure": {"cell": {"a": 4.473, "b": 12.129, "c": 6.251}, "sites": [["Ag", "4a", 0, 0.111, 0], ["Ag", "4a", 0, 0.3096, 0.2494], ["Zn", "4a", 0, 0.1183, 0.4996], ["Ga", "4a", 0, 0.3141, 0.7375], ["Ga", "4a", 0, 0.5053, 0.4895]], "relaxed_in": "r²SCAN", "starting_structure": "a calculated one from the Alexandria database"}, "values": {"mean_charges_e": {"Ag": -0.21, "Zn": 0.23, "Ga": 0.09}, "charges_of_unlike_sites_e": {"Ag1": -0.16, "Ag2": -0.25}, "mean_basin_volumes_Å3": {"Ag": 18.6, "Zn": 14.9, "Ga": 16.4}}, "ground_state": {"method": "r²SCAN", "program": "our DFT code", "energy_above_hull_meV_per_atom": 79, "magnetic_order": "none"}, "notes_on_the_results": {"notes": ["The remaining notes are on the crystal's structure and ground state.", "The crystal's relaxation moved far from the starting structure."]}, "run_times": {"this_property": ["Our DFT code, r²SCAN single point with Bader charges (10 atoms, 540 k-points): 99 s on 4 vCPUs (Intel Xeon)."]}}